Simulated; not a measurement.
{"formula": "CaZrBi", "space_group": "P4/nmm", "property": "plasma frequency and Fermi velocity", "method": {"name": "r²SCAN+rVV10", "program": "The DFT code and BoltzTraP2 26.3.1", "known_error": "In our tests on 28 metals, its plasma frequencies missed the measured ones by 13% in the median and were mostly too high, most of all in the magnets Fe and FeSn, at 1.7 and 2.6 times the measured."}, "notes": ["BoltzTraP2 interpolated the bands from 792 irreducible k-points. The sums over the Fermi surface are at 300 K, without spin–orbit coupling. The plasma frequency is Drude's, unscreened. All electrons are taken to have one mean free path λ, which isn't calculated. Correlations that make electrons heavier are left out."], "structure": {"origin_choice": 2, "cell": {"a": 4.428, "c": 8.427}, "sites": [["Ca", "2c", 0.25, 0.25, 0.3409], ["Zr", "2a", 0.75, 0.25, 0], ["Bi", "2c", 0.25, 0.25, 0.7366]], "relaxed_in": "r²SCAN+rVV10", "starting_structure": "a calculated one from the Open Quantum Materials Database"}, "values": {"plasma_frequency_eV": 2.59, "rms_fermi_velocity_1e5_m_per_s": 5.17, "resistivity_times_mean_free_path_1e-16_ohm_m2": 38.1, "lowest_plasma_frequency_eV": 0.46, "highest_plasma_frequency_eV": 3.16, "resistivity_times_mean_free_path_along_best_axis_1e-16_ohm_m2": 25.6, "resistivity_times_mean_free_path_along_worst_axis_1e-16_ohm_m2": null}, "ground_state": {"method": "r²SCAN+rVV10", "program": "dft", "energy_above_hull_meV_per_atom": 10, "magnetic_order": "none"}, "notes_on_the_results": {"notes": ["The plasma frequency is 3.16 eV in the ab plane and 0.46 along c, with a root mean square of 2.59. On their own k-mesh, these sums have 0.27 states per eV and atom at the Fermi level.", "The resistivity times λ is 25.6 × 10⁻¹⁶ Ω m² in the ab plane and 1300 along c, with a harmonic mean of 38.1. A product of over 999 isn't given as a value, since it is only rough, and the k-mesh's noise can make it far too low."]}, "run_times": {"this_property": ["r²SCAN+rVV10 single point with band energies (6 atoms, 294 k-points, bands at 56 k-points): 13 s on 4 vCPUs (AMD EPYC).", "r²SCAN+rVV10 single point with band energies, 6 runs (6 atoms, 294 k-points): from 6 s (bands at 126 k-points) to 12 s (bands at 792 k-points) on 16 vCPUs, summing to 57 s.", "BoltzTraP2, band interpolation and Boltzmann transport, 4 runs (6 atoms, 4 bands): from 3 s (56 irreducible k-points) to 7 s (792 irreducible k-points) on 4 vCPUs (AMD EPYC), summing to 17 s.", "Together these used 17 vCPU-minutes."]}}